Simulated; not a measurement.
{"property": "migration barrier of a dopant or an impurity", "host": "CaF2", "host_structure": "fluorite-type", "guest": "V", "defect": "interstitial V", "charge": 2, "unpaired_electrons": 3, "choice_of_charge": "A rough first look in r²SCAN tried the charges +5, +4, +3 and +2. This one was taken as the lowest of those over part of the gap. It needn't be the stable one at a given Fermi level.", "definition": "The highest point of the lowest path that was found on which the guest can travel without end in at least one direction, counted from the defect's lowest form (a form is a relaxed local minimum), at a fixed charge and spin. As for diffusion in equilibrium, the path needn't pass through that form, though a guest that starts there has to get out of it first. The guest may take a host atom's site while that atom stays beside it (within 3.3 Å for the lowest form, unless the path has a lower one, and about 4.7 Å on the way, or 0.3 Å more in the larger cell). It leaves out the energy to form the defect, and any trapping at others.", "method": "Plane-wave PAW DFT in our DFT code, on the host's r²SCAN lattice, with the supercell fixed and all atoms free. Forms were relaxed from many starts and joined by climbing-image elastic bands, in r²SCAN at 420 eV, in 81 sites with one mean-value k-point. The search then went on from its low forms and hops in 324 sites with the Γ point. In all it took 154 relaxations and 130 bands in r²SCAN. r²SCAN's barrier is from single points on the deciding structures, at 520 eV with one mean-value k-point. HSE06's adds to each of those the change from r²SCAN to HSE06 in the 81-site cell, where both relaxed the forms and the bands. HSE06 had no search of its own. The number of unpaired electrons was held, and a path on which it changes could be lower. A charged cell has a uniform background, and no correction, which would nearly cancel in a barrier. There is no zero-point, thermal, spin–orbit or added dispersion term.", "known_errors": "Against measured barriers of interstitials, r²SCAN missed 13 in covalent semiconductors, mostly silicon, by 0.11 eV on average (at worst 0.75 too low); 5 of H, Li and He in TiO₂, SnO₂ and In₂O₃ by 0.42 eV on average (at worst 1.15 too low); and 10 loosely measured ones, most in nitrides, by 0.43 eV on average (at worst 1.15 too low). HSE06 did about as well. None was of a halogen or in HfO₂, ZrO₂ or Al₂O₃, and a measured barrier can include trapping or be along a harder direction. The search can miss a lower form or path. A second one, with other random starts and twice the effort, moved 3 of 97 barriers by over 0.1 eV. VASP, on the same structures, came within 0.02 eV of 18 r²SCAN barriers of closed-shell defects in hosts with a gap, on average, and 0.11 at worst.", "doubts": ["Some of these results are doubtful; see the notes after them."], "migration_barrier_eV": {"r2SCAN": 2.42, "HSE06": 2.33}, "r2SCAN_barrier_is_for_travel": "in all three dimensions", "directions": {"about": "These are r²SCAN's as relaxed, and those by extent count from form A. Directions and planes are in the conventional cell, and stand for their equivalents, which together may span more dimensions than one path does. All but the lowest had a lighter search, and so are upper bounds.", "r2SCAN_barriers_by_extent_of_travel_eV": {"in all three dimensions": 2.42}}, "path": {"about": "Structures and energies here are r²SCAN's as relaxed, before the final single points, and energies count from form A. A letter stands for all of a form's copies by symmetry, and a hop may be taken either way. Up to five of the lowest forms are listed, with those on the path. Other atoms than those named may lie well off their sites.", "forms": {"A": {"r2SCAN_energy_eV": 0.0, "is": "V between the sites. Nearest to the guest are 6 F at 2.09 to 2.10 Å and 2 F at 2.52 to 2.54 Å."}, "B": {"r2SCAN_energy_eV": 0.79, "is": "V 0.5 Å from a site of Ca, with a displaced Ca atom 3.0 Å from it. Nearest to the guest are 6 F at 2.06 to 2.22 Å."}, "C": {"r2SCAN_energy_eV": 1.57, "is": "V between the sites, with a displaced Ca atom 2.9 Å from it. Nearest to the guest are 6 F at 2.01 to 2.13 Å."}, "D": {"r2SCAN_energy_eV": 1.81, "is": "V between the sites. Nearest to the guest are 6 F at 1.99 to 2.08 Å."}, "E": {"r2SCAN_energy_eV": 2.13, "is": "V 0.5 Å from a site of F, with a displaced F atom 1.9 Å from it. Nearest to the guest are 6 F at 1.94 to 2.09 Å."}}, "hops": [{"hop": 1, "between": ["A", "D"], "largest_moves": "V by 1.9 Å", "r2SCAN_energies_along_it_eV": [0.0, 0.18, 0.32, 1.24, 2.15, 2.42, 2.21, 1.81], "is_the_highest": true, "its_moments_or_occupations_change_on_the_way": true}], "a_sequence_of_hops_that_repeats": [1, 1], "at_the_highest_saddle": "Nearest to the guest are 5 F at 1.96 to 2.10 Å."}, "other_spins_with_energies_over_this_lowest_form": [{"unpaired_electrons": 1, "lowest_form_eV": {"r2SCAN_in_the_smaller_cell": 0.73}, "top_of_its_path_eV": {"r2SCAN_in_the_smaller_cell": 3.8}}], "r2SCAN_as_relaxed_by_sites_in_the_supercell_eV": {"81": 2.77, "324": 2.42, "81, for the larger cell's form and saddle": 2.77}, "structures": {"about": "The cells are the host's r²SCAN ones. The atoms are those within 4.5 Å of the guest, in Å from it, as r²SCAN relaxed them. The saddle needn't lie beside the lowest form.", "space_group": "Fm-3m (225)", "conventional_cell_ang": [[5.439, 0.0, 0.0], [0.0, 5.439, 0.0], [0.0, 0.0, 5.439]], "supercell_ang": [[0.0, 0.0, 16.316], [16.316, 0.0, 0.0], [0.0, 16.316, 0.0]], "lowest_form": ["V 0.00 0.00 0.00", "F -1.26 1.11 -1.26", "F 1.26 -1.11 1.26", "F -1.10 1.26 1.26", "F 1.26 1.26 -1.10", "F -1.26 -1.26 1.11", "F 1.11 -1.26 -1.26", "F -1.46 -1.46 -1.46", "F 1.47 1.46 1.47", "Ca -0.08 -2.96 -0.08", "Ca 0.08 2.96 0.08", "Ca -0.08 -0.08 -2.96", "Ca -2.96 -0.08 -0.08", "Ca 0.08 0.08 2.96", "Ca 2.97 0.08 0.08", "F -3.99 1.35 1.35", "F -1.34 3.99 -1.34", "F 1.35 1.35 -3.99", "F 1.35 -3.99 1.35", "F -1.34 -1.35 3.99", "F 3.99 -1.35 -1.34"], "highest_saddle": ["V 0.00 0.00 0.00", "F 0.74 1.79 0.28", "F -0.43 -1.63 1.02", "F 0.26 -1.15 -1.65", "F -1.68 1.10 0.36", "F 1.87 -0.80 0.51", "Ca 2.27 0.53 -1.17", "F 0.43 1.44 -2.18", "Ca -1.40 -0.03 2.39", "F -2.79 -1.14 0.77", "Ca -1.23 -2.79 -0.78", "Ca -1.03 3.02 -0.86", "F -2.39 -1.23 -2.07", "F 0.17 1.49 3.14", "F -2.39 1.56 -2.12", "Ca 1.51 -2.60 2.01", "F 0.20 -1.21 3.47", "Ca -1.12 0.20 -3.51", "F 3.31 1.58 0.46", "Ca -3.83 0.11 -0.80", "Ca 1.69 3.00 1.96", "F 3.12 -1.16 -2.22", "F 0.25 -4.02 0.56", "F 0.27 4.32 0.57", "F 0.24 -3.87 -2.17", "F 2.96 -1.16 3.15", "F -2.61 1.54 3.32"]}, "notes_on_the_results": {"doubts": ["r²SCAN's barrier changed by -0.35 eV from the smaller supercell to the larger, so it may not be converged in the cell's size."]}, "warnings_in_any_run_including_those_set_aside": {"cutoff_below_recommended": "The cutoff of 420 eV is below the recommended 500 eV.", "changed_orbitals": "An atom's p, d or f electrons moved to other orbitals or atoms between two SCF runs.", "changed_spin": "The magnetic moment of an atom or the cell changed by 0.6 Bohr magnetons between two SCF runs.", "neb_electronic_states": "The barrier may be based on energies from two different electronic states.", "neb_end_point": "The first end point is at least 1.091 eV higher than another geometry on the same side of the energy maximum, so the barrier from this end point is underestimated."}, "run_times": ["a first look at one charge, with several r²SCAN relaxations side by side, in our DFT code (82 atoms): 287 s on 16 vCPUs (AMD EPYC).", "a stretch of the search, which is many r²SCAN relaxations and elastic bands, in our DFT code, 9 runs (82 atoms): 1,109 to 6,634 s each on 16 vCPUs (AMD EPYC, Intel Xeon).", "r²SCAN single point, in our DFT code, 6 runs (82 atoms): 14 to 39 s each on 16 vCPUs (AMD EPYC, Intel Xeon).", "a stretch of the search, which is many r²SCAN relaxations and elastic bands, in our DFT code (325 atoms): 3,621 s on 32 vCPUs (AMD EPYC).", "r²SCAN single point, at the higher cutoff and on the finer mesh, in our DFT code, 2 runs (325 atoms): 336 to 439 s each on 16 vCPUs (AMD EPYC).", "relaxations in r²SCAN and then in HSE06, in our DFT code (82 atoms): 155 s on 16 vCPUs (AMD EPYC).", "elastic bands in r²SCAN and then in HSE06, with their ends' relaxations, in our DFT code (82 atoms): 1,208 s on 16 vCPUs (AMD EPYC).", "HSE06 single point, in our DFT code (82 atoms): 127 s on 16 vCPUs (AMD EPYC)."]}